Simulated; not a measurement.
{"formula": "Ti6ZnC", "space_group": "R-3", "property": "Bader charges", "method": {"name": "r²SCAN, with Bader's analysis of the density", "program": "our DFT code", "known_error": "In our tests on over 100 crystals, our DFT code's and VASP's mean charges of an element differed by 0.01 e in the median, and by about 0.3 e at most, in perchlorates, where our DFT code's match a calculation with all the electrons."}, "notes": ["A Bader charge is not an oxidation state: in a salt it's usually smaller, and in an alloy it also counts how the atoms share the space.", "Our own script averages the atoms' charges, and gives any maximum of the density on a bond between two like atoms of a non-metal or metalloid to those atoms.", "Electrons between the atoms, as in an electride, count as an atom's unless the density has a maximum there."], "caution": "The crystal's structure or ground state is in some doubt; see the notes after the results.", "values": {"mean_charges_e": {"Ti": 0.65, "Zn": -1.45, "C": -2.46}, "mean_basin_volumes_Å3": {"Ti": 14.7, "Zn": 22.1, "C": 14.2}}, "structure": {"cell": {"a": 7.79, "c": 7.092}, "sites": [["Ti", "18f", 0.0666, 0.2431, 0.6677], ["Zn", "3a", 0, 0, 0], ["C", "3b", 0, 0, 0.5]], "relaxed_in": "r²SCAN", "starting_structure": "a calculated one from the Alexandria database"}, "ground_state": {"method": "r²SCAN", "program": "our DFT code", "energy_above_hull_meV_per_atom": 100, "magnetic_order": "ferromagnetic", "kind_of_order_is_decided_in_this_method": false}, "notes_on_the_results": {"notes": ["The remaining notes are on the crystal's structure and ground state.", "The magnetic order is undecided, since the lowest states are too close to rank with confidence. DFT often gives a metal weak moments that the real one lacks, so this one's may not be real."]}, "run_times": {"this_property": ["Our DFT code, r²SCAN single point with Bader charges (8 atoms, 800 k-points, spin-polarised): 51 s on 16 vCPUs (Intel Xeon)."]}}